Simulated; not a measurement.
{"formula": "C6H18AsCl2NSi2", "space_group": "P-1", "property": "band gap", "method": {"name": "HSE06, without phonons or spin–orbit coupling, but for the values that name the coupling", "program": "dft", "known_error": "In our tests on crystals of molecules or rare-gas atoms, HSE06's gap was 2 to 4.6 eV narrower than our G₀W₀'s and 3.8 narrower than one measured band gap, though 0.3 above one edge of absorption."}, "notes": ["Coordinates of k are in the reciprocal axes of the conventional cell."], "structure": {"cell": {"a": 7.89, "b": 8.51, "c": 11.137, "alpha": 91.08, "beta": 94.83, "gamma": 116.2}, "sites": [["N", "2i", 0.0197, 0.157, 0.2748], ["H", "2i", 0.0203, 0.5355, 0.3372], ["H", "2i", 0.1137, 0.4843, 0.0758], ["H", "2i", 0.1578, 0.5003, 0.4577], ["H", "2i", 0.1919, 0.7314, 0.9475], ["H", "2i", 0.1953, 0.6072, 0.8192], ["H", "2i", 0.1902, 0.3227, 0.0459], ["H", "2i", 0.2676, 0.6649, 0.3562], ["H", "2i", 0.2727, 0.0958, 0.9514], ["H", "2i", 0.2851, 0.8033, 0.5744], ["H", "2i", 0.3224, 0.226, 0.8251], ["H", "2i", 0.3472, 0.0299, 0.5744], ["H", "2i", 0.3572, 0.5384, 0.096], ["H", "2i", 0.4057, 0.7845, 0.8848], ["H", "2i", 0.4416, 0.3581, 0.4223], ["H", "2i", 0.4865, 0.1508, 0.8855], ["H", "2i", 0.4792, 0.305, 0.2754], ["H", "2i", 0.4979, 0.9579, 0.6561], ["H", "2i", 0.4618, 0.4773, 0.6799], ["Si", "2i", 0.1992, 0.3758, 0.2665], ["Si", "2i", 0.2252, 0.9079, 0.7685], ["C", "2i", 0.155, 0.5322, 0.3632], ["C", "2i", 0.2154, 0.4352, 0.1063], ["C", "2i", 0.253, 0.7393, 0.8622], ["C", "2i", 0.3354, 0.1158, 0.8657], ["C", "2i", 0.3492, 0.9266, 0.6301], ["C", "2i", 0.4333, 0.3868, 0.3273], ["As", "2i", 0.1206, 0.016, 0.3296], ["Cl", "2i", 0.1157, 0.8691, 0.1564], ["Cl", "2i", 0.1264, 0.205, 0.6011]], "relaxed_in": "r²SCAN+rVV10", "starting_structure": "a measured one from the Crystallography Open Database"}, "values": {"band_gap_eV": 4.82, "gap_type": "indirect, but nearly direct", "valence_top_at": "Γ", "conduction_bottom_at": "zone-boundary point k = (0, 0.5, −0.5)", "least_direct_gap_eV": 4.84, "least_direct_gap_at": "zone-boundary point k = (0, 0.5, 0)", "band_gap_with_spin_orbit_eV": 4.81}, "ground_state": {"method": "r²SCAN+rVV10", "program": "dft", "energy_above_hull_meV_per_atom": 91, "band_gap_eV": 3.93, "magnetic_order": "none"}, "notes_on_the_results": {"notes": ["The gap with spin–orbit coupling is HSE06's, less the 0.01 eV that the coupling takes from the gap in r²SCAN on this structure.", "The remaining notes are on the crystal's structure and ground state.", "Its volume ends 6% smaller than in the measured structure from which it began. The calculation leaves out thermal and zero-point expansion."]}, "run_times": {"this_property": ["HSE06 single point with band energies (60 atoms, 12 k-points, bands at 6 k-points): 25 s on 32 vCPUs (Intel Xeon).", "r²SCAN single point, 2 runs (60 atoms): 12 s (18 k-points) and 34 s (75 k-points) on 16 vCPUs (Intel Xeon).", "r²SCAN single point with band energies, 3 runs (60 atoms, 18 k-points): from 18 s (bands at 15 k-points) to 61 s (bands at 65 k-points) on 16 vCPUs (Intel Xeon), summing to 1.9 min.", "r²SCAN+SOC single point with band energies (60 atoms, 18 k-points, with a search for the band edges over many further k-points): 34 s on 16 vCPUs (Intel Xeon).", "Together these used 65 vCPU-minutes.", "Of these, the runs added for a study of the band edges with spin–orbit coupling (methods run: r²SCAN, r²SCAN+SOC) used 51 vCPU-minutes.", "A calculation may also rest on runs that weren't added for it."]}}